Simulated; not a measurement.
{"formula": "Sc5RuAl4", "space_group": "P4/mmm", "property": "surface energy and work function", "of": {"face": "(0 0 1)", "terminations": ["Sc, with Ru at 1.49 Å beneath it as cut", "Al, with Sc at 1.74 Å, Al at 3.48 Å, Sc at 5.22 Å, Al at 6.96 Å, Sc at 8.70 Å and Al at 10.44 Å beneath it as cut"]}, "method": {"name": "r²SCAN on a slab", "program": "dft", "known_error": "In our r²SCAN tests, work functions were 0.2 eV too low on average and up to 0.7 (37 faces of 16 crystals), and five elements' mean surface energies within 21% of measurement; compounds' are untested."}, "notes": ["The surface stress is rough: in our test on one face of a metal, it went from 0.8 to 1.9 N/m with the mesh and the thickness.", "The cut breaks 36.3 Sc–Al (2.91 Å), 9.1 Ru–Al (3.22 Å) and 9.1 Sc–Sc (3.47 Å) bonds per nm², for the two new faces together.", "The slab's two sides differ, so its energy and stress are their means, and any pair of numbers is in the order of the terminations.", "The slab is bare and stoichiometric. A learned potential (PET-OMat) chose its cut and starting positions, from which r²SCAN relaxed it, with its middle held. A reconstruction may have been missed, and no other thickness was tried."], "values": {"mean_surface_energy_J_per_m2": 1.41, "work_function_eV": [3.03, 3.77], "mean_tensile_surface_stress_averaged_over_directions_N_per_m": 1.7, "outer_atoms_move_out_from_slab_middle_A": [{"Sc": 0.01}, {"Al": -0.16}]}, "structure": {"cell": {"a": 3.321, "c": 16.874}, "sites": [["Sc", "1a", 0, 0, 0], ["Sc", "2g", 0, 0, 0.2061], ["Sc", "2g", 0, 0, 0.4117], ["Ru", "1d", 0.5, 0.5, 0.5], ["Al", "2h", 0.5, 0.5, 0.103], ["Al", "2h", 0.5, 0.5, 0.3094]], "relaxed_in": "r²SCAN", "starting_structure": "a calculated one from the Alexandria database", "slab": {"atoms": 10, "thickness_A": 16.9, "surface_cell": {"a": 3.32, "b": 3.32, "gamma": 90.0}}}, "ground_state": {"method": "r²SCAN", "program": "dft", "energy_above_hull_meV_per_atom": 6, "magnetic_order": "none"}, "run_times": {"this_property": ["The learned potential PET-OMat, first guess at the structure, which DFT may not use (10 atoms): 12 s on 4 vCPUs (AMD EPYC).", "The learned potential PET-OMat, screening and relaxations of candidate slabs, 3 runs (at most 112 atoms): from 30 s (1 face) to 4.5 min (15 faces) on 16 vCPUs (AMD EPYC), summing to 5.9 min.", "r²SCAN relaxation in a fixed cell, 4 runs (cell with vacuum): from 6 s (10 atoms, 121 k-points, 4 steps) to 3.0 min (40 atoms, 33 k-points, 6 steps) on 16 vCPUs (Intel Xeon), summing to 5.8 min.", "r²SCAN single point (10 atoms, 289 k-points, cell with vacuum): 43 s on 4 vCPUs (Intel Xeon).", "r²SCAN single point, 6 runs: from 11 s (10 atoms, 1,156 k-points) to 86 s (40 atoms, 68 k-points, cell with vacuum) on 16 vCPUs, summing to 4.4 min.", "Together these used 4.4 vCPU-hours.", "These runs were for 4 cuts of its faces together."]}}